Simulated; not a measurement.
{"formula": "InGaSeS", "space_group": "P-3m1", "property": "large polarons", "method": {"name": "r²SCAN+rVV10, by Fröhlich's model and Feynman's solution of it, from the band masses, the Born charges and the vibrations at Γ, with the response to a field in r²SCAN", "program": "dft", "known_error": "In our tests on six simple semiconductors and halides, the electrons' coupling lay within 20% of the value that follows from measurements in five (listed by Devreese, arXiv:cond-mat/0004497) and was half of it in CuCl (whose measured phonon we took from memory), and holes, edges of d or f bands and compounds of Pb, Bi or Po weren't tested."}, "notes": ["Spin–orbit coupling is left out. Where an edge is made of the levels of In or Se, other than s levels, it can change that carrier's mass severalfold, and the other values change with the mass.", "Masses are in electron masses, at the polar phonons' energy from each band edge, and α is the Fröhlich coupling. The model leaves out short-range forces, which can trap a carrier whatever its α.", "The remaining notes are on the crystal's structure and ground state.", "The gap in r²SCAN+rVV10 is typically 20 to 30% too narrow, by our tests."], "caution": "Some of these results are doubtful; see the notes after them.", "structure": {"cell": {"a": 3.807, "c": 16.26}, "sites": [["In", "2d", "1/3", "2/3", 0.1681], ["Ga", "2d", "1/3", "2/3", 0.329], ["Se", "2d", "1/3", "2/3", 0.6008], ["S", "2d", "1/3", "2/3", 0.9059]], "relaxed_in": "r²SCAN+rVV10", "starting_structure": "a calculated one, made by putting other elements into a structure from the Materials Project or the Crystallography Open Database and relaxing it with the learned potential PET-OMat"}, "values": {"electron_frohlich_coupling": 0.306, "electron_polaron_binding_meV": 10, "electron_polaron_mass_m_e": 0.16, "hole_frohlich_coupling": 0.638, "hole_polaron_binding_meV": 22, "hole_polaron_mass_m_e": 0.42, "mean_longitudinal_polar_phonon_meV": 33}, "ground_state": {"method": "r²SCAN+rVV10", "program": "dft", "energy_above_hull_meV_per_atom": 41, "magnetic_order": "none"}, "notes_on_the_results": {"notes": ["ε∞ is 6.52 and ε₀ is 8.81, and 1/ε∞ − 1/ε₀, as a mean over directions, is 0.0383. The longitudinal polar modes that screen most lie between 26 and 37 meV.", "Electrons, at Γ: the conductivity mass is 0.15, and α uses ⟨√m⟩² = 0.15. Summed over the polar modes, α is 0.31, and with a mean phonon of 33 meV the length √(ħ/2mω) is 27.2 Å. The polaron is bound by 10.2 meV, and its mass is 0.16.", "Holes, at Γ: the conductivity mass is 0.35, and α uses ⟨√m⟩² = 0.59. Summed over the polar modes, α is 0.64, and with a mean phonon of 34 meV the length √(ħ/2mω) is 13.9 Å. The polaron is bound by 21.6 meV, and its mass is 0.42. With the band's anisotropy, the coupling is taken to add to the polaron's mass as α = 1.00 would in a round band. By direction and band, the masses run from about 0.12 to 2.1 or more, so one mass stands for them only roughly.", "The lowest vibration at Γ, at 20 cm⁻¹, is too near zero to tell whether the crystal would distort.", "With so narrow a calculated gap, ε∞ and a light band's mass can be far off, and the polarons' values with them."]}, "run_times": {"this_property": ["r²SCAN+rVV10 finite-difference Γ-point phonons with their ground state (8 atoms, 144 k-points): 4.7 min on 4 vCPUs (AMD EPYC 7R43).", "r²SCAN DFPT permittivity and Born charges with their ground state (8 atoms, 144 k-points, 432-point k-mesh for the density and further k-points of its own for the field's response): 35 s on 16 vCPUs (Intel Xeon).", "r²SCAN+rVV10 single point with band energies (8 atoms, 72 k-points, bands at 56 k-points): 21 s on 4 vCPUs (Intel Xeon).", "Together these used 29 vCPU-minutes."]}}